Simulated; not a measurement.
{"formula": "MgSc2S4", "space_group": "Fd-3m", "property": "point defect", "of": {"defect": "Sc vacancy"}, "method": {"name": "r²SCAN supercell at one k-point, searched from several starting structures in PBEsol, corrected for its size, and set against HSE06's band edges", "program": "VASP 6.6.1, with our DFT code for the band edges and the permittivity, and pydefect 0.10.1 for the correction", "known_error": "This sort of defect wasn't checked systematically, but donors' levels deeper than 0.1 eV were 0.4 eV from measured ones on average, and anion vacancies' 0.6 eV; formation energies were 0.5 eV off for Schottky and Frenkel pairs, nearly all in halides, and a like calculation of neutral oxygen vacancies was 0.8 eV off."}, "notes": ["The remaining notes are on the crystal's structure and ground state.", "The gap in r²SCAN is typically 20 to 30% too narrow, by our tests."], "caution": "Some of these results are doubtful; see the notes after them.", "structure": {"origin_choice": 2, "cell": {"a": 10.663}, "sites": [["Mg", "8a", 0.125, 0.125, 0.125], ["Sc", "16d", 0.5, 0.5, 0.5], ["S", "32e", 0.2577, 0.2577, 0.2577]], "relaxed_in": "r²SCAN", "starting_structure": "a measured one from the Crystallography Open Database"}, "values": {"stable_charges": null, "transition_levels": null, "formation_energy_with_fermi_level_at_valence_band_top_eV": null, "formation_energy_with_fermi_level_in_mid_gap_eV": null}, "ground_state": {"method": "r²SCAN", "program": "our DFT code", "energy_above_hull_meV_per_atom": 0, "magnetic_order": "none"}, "notes_on_the_results": {"notes": ["Charges from +3 to −3 were calculated, in a supercell of 56 atoms whose images lie 10.7 Å apart. There, at one mean-value k-point, away from Γ, VASP relaxed 44 defect structures with PBEsol, and then, with r²SCAN, the best at each charge that the defect held. A relaxation stops, often at its first step in the second functional, once it is predicted to gain under 4 meV more in the first or 8 meV in the second, and that gain is counted. One that runs out of steps may have up to 50 meV left. The size correction (after Kumagai and Oba) uses a static permittivity of 13.9.", "The band edges are HSE06's, by our DFT code, 2.6 eV apart. Aligned by the mean electrostatic potential, HSE06's valence-band top lies 0.35 eV below r²SCAN's, and its conduction-band bottom 0.27 eV above r²SCAN's, whose gap is 2.01 eV with the supercell's settings. Unless it is said below, a deep level stays put while those edges move, so its depth changes by that edge's shift.", "The defect's levels aren't settled, since at a charge of 0 the whole cell rearranged. Started from the same rearrangement, the perfect supercell gains nothing that matters in PBEsol, so the rearrangement is the defect's own, and reaches too far for this cell.", "The study goes on without counting those runs of the defect, so none of the numbers below is settled. As the Fermi level rises through the gap, the defect's charge goes from +3 to +1, then −2, then −3. (+3/+1) lies 0.48 eV above the valence-band top and 2.16 eV below the conduction-band bottom. It takes more than one electron at once (negative U), and there the charge +2 lies 0.47 eV higher. (+1/−2) isn't settled: at a charge of 0, a state that holds its hole may be missing. The charge of +1 may not be stable at all, since the state at a charge of 0 may lie lower. (−2/−3) lies 1.26 eV above the valence-band top and 1.37 eV below the conduction-band bottom: its hole traps itself on a single S (one with 1 Mg and 2 Sc neighbours). That comes from the closed shell's own orbital, counted from the band edge, which avoids the self-interaction that spreads such a carrier. This level moves with that edge, so HSE06's shift is no part of its depth.", "At a charge of −3, its 6 nearest S (at first 2.59 Å away) move about 0.1 Å outwards. At a charge of +1, one S atom nearby moves 2.2 Å, into the empty site, and then has 2 S at 2.10 to 2.13 Å. At a charge of +3, one S atom nearby moves 2.9 Å, into the empty site, and then has 5 S at 2.10 to 2.54 Å. At a charge of −2 the defect has the trapped hole. 66% of its orbital is on one S. The S's bond to Mg, of 2.38 Å, lengthens by 0.08 Å, and its 2 bonds to Sc, of 2.49 Å, lengthen by 0.15 Å.", "Formation energy, not settled: 3.13 eV with the Fermi level in mid-gap (1.24 eV at the valence-band top and −0.82 eV at the conduction-band bottom), under the conditions of growth that favour the defect most, with a chemical potential, counted from the element at 0 K, of −5.54 eV for Sc, in equilibrium with elemental S and solid MgS from the Materials Project. Under the conditions that favour it least, it costs 3.31 eV more. Where the energy is below zero, the defect would form until it had moved the Fermi level.", "At a charge of −2 the defect can capture an electron from the conduction-band bottom, which frees 1.37 eV. Its luminescence isn't settled, since its levels aren't, so these numbers are only for information. The atoms then move, by 2.0 amu^½ Å in mass-weighted distance, and give 0.57 eV to phonons, so the emission peaks at 0.80 eV. Of that relaxation, 0.21 eV is the correction for the cell's size, mostly for the ions' polarisation beyond it. The motion and its forces are only those within the cell. By the forces that set off that motion, the phonons' mean energy is 34 meV, and so the Huang–Rhys factor is 17. That makes the band 0.33 eV wide at half its height in the cold, and 0.43 eV at 300 K. The two states' parabolas cross 0.28 eV up, which is the classical barrier to capture without light. Any error in HSE06's gap passes into these energies.", "At a charge of +3, +2, +1 and 0 at least one starting structure didn't settle, or rearranged the whole cell, and is left out. At a charge of −1 or above, the vacancy's holes can bond the anions around it in many ways. So further starting structures brought those anions together, or moved one towards the empty site. The most promising new structures, if any, were also relaxed in r²SCAN, and count where it finds them clearly lower. A still lower one isn't ruled out.", "These further numbers aren't settled. A state at a charge of 0 isn't counted, since the whole cell rearranged. If it is counted, then by r²SCAN's own states, at +3, +2, +1, 0, −1, −2 and −3, without the trapped one, the metastable (0/−1) lies 0.77 eV above the valence-band top, (+1/−3) lies 1.22 eV above the valence-band top and the uncounted state at a charge of 0 misses being stable by 0.48 eV.", "At a charge of +3 it has in effect become S on Sc's site beside a vacancy of S. No barrier to that change was calculated, so a plain vacancy may persist, with other levels. Only the nearest neighbours are listed, so longer bonds may be left out."]}, "run_times": {"this_property": ["Our DFT code, r²SCAN single point (14 atoms, 3×3×3 k-mesh): 5 s on 4 vCPUs (AMD EPYC).", "Our DFT code, HSE06 single point (14 atoms, 3×3×3 k-mesh): 14 s on 16 vCPUs (AMD EPYC).", "Our DFT code, r²SCAN single point with band energies (14 atoms, 4×4×4 k-mesh, bands at 4 k-points): 10 s on 4 vCPUs (AMD EPYC).", "Our DFT code, r²SCAN DFPT Γ-point phonons, permittivity and Born charges with their ground state (14 atoms, 4×4×4 k-mesh, further k-points of its own for the field's response): 40 s on 16 vCPUs (AMD EPYC).", "pydefect, finite-size charge corrections, 52 runs: 2 to 5 s each on 4 vCPUs, summing to 2.2 min.", "Its runs, timed or not, include those on the perfect crystal, and any on an element, but not those behind its hull of competing phases."]}}